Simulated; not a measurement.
{"formula": "CsAg7S4", "space_group": "P4/n", "property": "orbital make-up of the electronic states", "method": {"name": "r²SCAN, with Löwdin's projections of the states", "program": "our DFT code", "known_error": "In our tests on 61 crystals, our DFT code and VASP agreed within 0.05 eV on a centre and 1 point on a share nine times in ten, but another choice of orbitals often changes a share by 10 to 60% of itself, and typically moves a centre by 0.1 eV, or by 0.3 for an early metal's d and 0.7 for a metal's p."}, "notes": ["Our DFT code projects the states on free atoms' orbitals, made orthogonal by Löwdin's method, and our own script averages over energy, so counts and shares are approximate.", "A shell's centre is the mean energy of the middle 80% of its filled states, over all its element's atoms, and its marks are the means around their 10% and 90% points. Its count includes its share of the bonds, so a formally empty shell has one too.", "Energies are from the valence-band top, and states are counted down to −12 eV, or −17 for Cs 5p and S 3p. A shell may have gaps between its marks, so its centre is a mean and needn't be a level. Weight in a distant band can pull a mark far out, and the centre too.", "The shares of the highest filled and the lowest empty state are means over any states that are degenerate with them. Those within 0.3 eV can differ, since a flatter band nearby can outweigh that state.", "The empty d shell of Cs isn't projected on, so the other atoms' shares take in part of that weight.", "These states are calculated without spin–orbit coupling, which would split Cs 5p.", "The remaining notes are on the crystal's structure and ground state.", "r²SCAN puts Cu's and Ag's filled d levels too high, so such a compound's gap is typically 0.6 to 1.1 eV too narrow, and can close."], "caution": "Some of these results are doubtful; see the notes after them.", "values": {"filled_shells": {"Cs 5p": {"electrons_per_atom": 6.0, "centre_eV": -8.45, "lower_mark_eV": -8.7, "upper_mark_eV": -8.0}, "Ag 4d": {"electrons_per_atom": 9.8, "centre_eV": -3.91, "lower_mark_eV": -5.2, "upper_mark_eV": -2.3}, "S 3p": {"electrons_per_atom": 5.0, "centre_eV": -2.95, "lower_mark_eV": -5.5, "upper_mark_eV": -0.7}}, "shares_within_0.3_eV_of_the_valence_band_top_percent": {"S 3p": 67, "Ag 4d": 29, "the rest": 4}, "shares_within_0.3_eV_of_the_conduction_band_bottom_percent": {"S 3p": 35, "Ag 4d": 13, "the rest": 52}, "shares_of_the_highest_filled_state_percent": {"S 3p": 69, "Ag 4d": 28, "the rest": 3}, "shares_of_the_lowest_empty_state_percent": {"S 3p": 31, "Ag 4d": 15, "the rest": 54}}, "structure": {"origin_choice": 2, "cell": {"a": 11.223, "c": 8.444}, "sites": [["Cs", "2c", 0.25, 0.25, 0.1176], ["Cs", "2c", 0.25, 0.25, 0.6219], ["Ag", "4d", 0, 0, 0], ["Ag", "8g", 0.0198, 0.5395, 0.6614], ["Ag", "8g", 0.109, 0.7101, 0.387], ["Ag", "8g", 0.1148, 0.7315, 0.8796], ["S", "8g", 0.0048, 0.8048, 0.6274], ["S", "8g", 0.011, 0.8103, 0.1355]], "relaxed_in": "r²SCAN", "starting_structure": "a measured one from the Crystallography Open Database"}, "ground_state": {"method": "r²SCAN", "program": "our DFT code", "energy_above_hull_meV_per_atom": 6, "magnetic_order": "none"}, "notes_on_the_results": {"notes": ["The highest energy at which Cs 5p holds most of the states is −8.12 eV, and the next band begins 2.10 eV above that.", "The rest of the states lies in shells that aren't named, such as most elements' outer s, or in no orbital, as between the atoms. At the conduction-band bottom it is so large that the named shells are a poor description. Most metals' empty p shells aren't projected on, so their neighbours' counts and shares take in part of that weight."]}, "run_times": {"this_property": ["Our DFT code, r²SCAN single point with density of states (48 atoms, 36 k-points, 175-point k-mesh for the density of states): 3.5 min on 16 vCPUs (Intel Xeon)."]}}